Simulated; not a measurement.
{"formula": "MgCuSb", "space_group": "F-43m", "property": "band gap", "method": {"name": "HSE06, without phonons or spin–orbit coupling, but for the values that name the coupling", "program": "dft", "known_error": "In our tests HSE06 closed several narrow gaps, of up to 0.3 eV, and an optical one of 0.75 eV. A zero can also be false where the real crystal has a lower symmetry."}, "structure": {"cell": {"a": 6.186}, "sites": [["Mg", "4a", 0, 0, 0], ["Cu", "4c", 0.25, 0.25, 0.25], ["Sb", "4b", 0.5, 0.5, 0.5]], "relaxed_in": "r²SCAN", "starting_structure": "a measured one from the Crystallography Open Database"}, "values": {"band_gap_eV": 0.0, "band_gap_with_spin_orbit_eV": 0.0}, "ground_state": {"method": "r²SCAN", "program": "dft", "energy_above_hull_meV_per_atom": 0, "band_gap_eV": 0.0, "band_gap_with_spin_orbit_eV": 0.0, "magnetic_order": "none"}, "notes_on_the_results": {"notes": ["The valence and conduction bands overlap, by at least 0.55 eV.", "When HSE06 is made self-consistent with spin–orbit coupling, any gap is still under 0.05 eV."]}, "run_times": {"this_property": ["HSE06 single point with band energies (3 atoms, 6×6×6 k-mesh, bands at 1 k-point): 8 s on 16 vCPUs (Intel Xeon).", "HSE06+SOC single point (3 atoms, 6×6×6 k-mesh): 38 s on 16 vCPUs (AMD EPYC).", "Together these used 12 vCPU-minutes."]}}